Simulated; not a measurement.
{"formula": "GaAs", "space_group": "F-43m", "property": "point defect", "of": {"defect": "interstitial K"}, "method": {"name": "DD-RSH-CAM supercell at one k-point, with the atoms relaxed from where r²SCAN left them after a search in PBEsol, and corrected for its size, with r²SCAN's changes of energy in a larger supercell of 128 atoms", "program": "VASP 6.6.1, with our DFT code for the band gap and the permittivities, and pydefect 0.10.1 for the correction", "known_error": "This sort of defect wasn't checked systematically, but donors' levels deeper than 0.1 eV were 0.4 eV from measured ones on average, and anion vacancies' 0.2 eV; those tests had no larger supercell and no relaxation in the hybrid. This method failed a later check on impurities of many sorts, though it would have passed without the cases in Ge. It missed 6 of 24 measured levels, and we allowed at most a fifth. With each missed one put at a band edge, it was off by 19% of the gap on average, and a guess of mid-gap by 28%. That leaves out 82 more, which it hadn't settled or hadn't been run for. Of the 17 in hosts other than Ge it missed 3, and was off by 14%, against that guess's 25%."}, "notes": ["Charges from +1 to −1 were calculated, in a supercell of 54 atoms whose images lie 12.0 Å apart. There, at one mean-value k-point, away from Γ, VASP relaxed nine defect structures with PBEsol, and then, with r²SCAN, the best at each charge that the defect held. A relaxation stops, often at its first step in the second functional, once it is predicted to gain under 4 meV more in the first or 8 meV in the second, and that gain is counted. One that runs out of steps may have up to 50 meV left. The size correction (after Kumagai and Oba) uses a static permittivity of 13.6.", "Only its likeliest places were calculated, so a lower one may have been missed. Only the nearest neighbours are listed, so longer bonds may be left out.", "A shallow level's depth isn't the hybrid's own, since the model takes its mass and permittivity from the study in r²SCAN."], "values": {"host_band_gap_eV": 1.53, "stable_charges": [1, 0], "transition_levels": [{"charges": "+1/0", "above_valence_band_eV": 1.53, "below_conduction_band_eV": 0.0, "kind": "shallow donor"}]}, "structure": {"cell": {"a": 5.666}, "sites": [["Ga", "4a", 0, 0, 0], ["As", "4c", 0.25, 0.25, 0.25]], "relaxed_in": "r²SCAN", "starting_structure": "a measured one from the Crystallography Open Database"}, "ground_state": {"method": "r²SCAN", "program": "our DFT code", "energy_above_hull_meV_per_atom": 0, "magnetic_order": "none"}, "notes_on_the_results": {"notes": ["VASP then relaxed the perfect cell and three of the defect's structures in DD-RSH-CAM, on the same lattice. The perfect cell's atoms hardly moved. The valence-band top is the perfect cell's highest level, moved by r²SCAN's step from its k-point to the true top, and the gap of 1.5 eV is DD-RSH-CAM's by our DFT code. DD-RSH-CAM's share of exact exchange falls from 100% at short range to 9% at long range, which is the inverse of the crystal's electronic permittivity, and is half way between at 0.4 Å.", "With r²SCAN, VASP also relaxed the states that are stable or nearly so in a larger supercell, of 128 atoms whose images lie 16.0 Å apart, and corrected them likewise. That changed their energies by −0.12 eV at +1. DD-RSH-CAM wasn't run in that cell, and its energies at those charges are given the same changes.", "As the Fermi level rises through the gap, the defect's charge goes from +1 to 0. (+1/0) is shallow: no deeper state of its electron was found, and a hydrogen-like model with a calculated band mass of 0.072 free-electron masses binds it by under 0.01 eV. No negative state was found to be stable in the gap.", "Counting from the valence-band top, the study from r²SCAN's energies, in HSE06's gap of 1.4 eV, has (+1/0) shallow, under 0.01 eV from the conduction-band bottom by a hydrogen-like model.", "At a charge of +1, it has 4 Ga at 2.71 Å and 6 As at 2.91 Å.", "The defect's own relaxation in DD-RSH-CAM gained 0.01 eV at +1, 0.02 eV at 0 and 0.02 eV at −1.", "The functionals r²SCAN, HSE06 and DD-RSH-CAM agree that this defect can turn positive (a donor level), and that it is stable at a charge of +1 and 0. A level counts here however deep it is, and needn't dope the crystal. The one level that can be compared is (+1/0): r²SCAN, HSE06 and DD-RSH-CAM make it shallow by the same hydrogen-like model, and differ by under 1% of the gap. These results aren't independent: each hybrid starts from r²SCAN's structures and spins and tries no other charge, and r²SCAN takes HSE06's band edges.", "Across a series of dopants between the atoms in this crystal, r²SCAN, HSE06 and DD-RSH-CAM mostly agree on the trend of the levels that all three give as values. Among 16 dopants, 66 pairs of those levels have the same charges and lie at least 5% of the gap apart in some functional, and all three put 65 of these pairs in the same order. That leaves out any level that one of them doesn't settle, on which they may agree less. On whether a dopant can turn positive, negative, both or neither anywhere in the gap, they agree for 18 of the 18 whose stable charges all three give.", "The remaining notes are on the crystal's structure and ground state.", "At its size, the gap in r²SCAN is typically 20 to 40% too narrow, by our tests, and can be under half the real one."]}, "run_times": {"this_property": ["Our DFT code, r²SCAN DFPT permittivity and Born charges with their ground state (2 atoms, 8×8×8 k-mesh, further k-points of its own for the field's response): 8 s on 4 vCPUs (Intel Xeon).", "Our DFT code, RPA@r²SCAN dielectric matrix at one q-point with its ground state (2 atoms, 2×2×2 k-mesh, 408 empty bands, 150 eV screening cutoff): 3 s on 4 vCPUs (Intel Xeon).", "Our DFT code, DD-RSH-CAM single point (2 atoms, 7×7×7 k-mesh): 7 s on 16 vCPUs (Intel Xeon).", "Our DFT code, DD-RSH-CAM's screened stand-in single point with band energies (2 atoms, 7×7×7 k-mesh, bands at 1 k-point): 9 s on 16 vCPUs (Intel Xeon).", "Our DFT code, r²SCAN single point (2 atoms, 6×6×6 k-mesh): 3 s on 4 vCPUs (AMD EPYC).", "Our DFT code, HSE06 single point with band energies (2 atoms, 7×7×7 k-mesh, bands at 1 k-point): 8 s on 16 vCPUs (AMD EPYC).", "Our DFT code, r²SCAN single point with band energies (2 atoms, 7×7×7 k-mesh, bands at 4 k-points): 4 s on 4 vCPUs (AMD EPYC).", "Our DFT code, r²SCAN DFPT Γ-point phonons, permittivity and Born charges with their ground state (2 atoms, 8×8×8 k-mesh, further k-points of its own for the field's response): 16 s on 4 vCPUs (Intel Xeon).", "pydefect, finite-size charge corrections, 13 runs: 2 to 3 s each on 4 vCPUs, summing to 30 s.", "Its runs, timed or not, include those on the perfect crystal, and the semilocal search for the defect's structures."]}}